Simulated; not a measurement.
{"formula": "MnPd5In4", "space_group": "P4/mmm", "property": "magnetic ground state among collinear orders", "method": {"name": "r²SCAN", "program": "dft", "known_error": "On metals of V to Ni other than oxides and halides in our tests, it told rightly whether a magnet has a net moment or is an antiferromagnet in 82 of 96, made strong magnets' net moments 14% too large on average, and gave moments to 13 of 22 that have no magnetic order. Its competing phases and elements may have used any of our builds. Put on one zero, their energies agreed within 0.13 meV per atom in nine of ten, but about one magnetic run in fifty ended in another state."}, "notes": ["The moments are spins alone, and a site's is that within a sphere whose radius is about 0.4 of its atom's shortest bond.", "A label such as Pd2 counts that element's sites, in the structure's order.", "Moments that are too large can reverse the polarisation's sign, as they do in iron.", "In our tests r²SCAN made most magnetic metals' net moments too large, a few by over half. A weak moment can be several times too large, and even a large one may not be real."], "caution": "Some of these results are doubtful; see the notes after them.", "values": {"magnetic_order": "ferromagnetic", "kind_of_order_is_decided_in_this_method": true, "net_moment_μB_per_formula_unit": 4.46, "magnetisation_T": 0.31, "site_moments_μB": {"Mn": 4.18, "Pd2": 0.12}, "spin_polarisation_at_fermi_level_percent": -8, "list_of_orders": [{"order": "parallel spins", "energy_meV_per_magnetic_atom": 0}, {"order": "spins opposed in half of the Mn–Mn pairs at 3.26 Å, all at 4.61 Å and half at 15.99 Å", "energy_meV_per_magnetic_atom": 0.2}, {"order": "spins opposed in none of the Mn–Mn pairs at 3.26 Å, none at 4.61 Å and all at 15.99 Å", "energy_meV_per_magnetic_atom": 7.4}, {"order": "spins opposed in half of the Mn–Mn pairs at 3.26 Å, all at 4.61 Å and none at 15.99 Å", "energy_meV_per_magnetic_atom": 10.1}, {"order": "spins opposed in all of the Mn–Mn pairs at 3.26 Å, none at 4.61 Å and all at 15.99 Å", "energy_meV_per_magnetic_atom": 47}]}, "structure": {"cell": {"a": 3.249, "c": 16.066}, "sites": [["Mn", "1a", 0, 0, 0], ["Pd", "1d", 0.5, 0.5, 0.5], ["Pd", "2h", 0.5, 0.5, 0.0922], ["Pd", "2h", 0.5, 0.5, 0.2946], ["In", "2g", 0, 0, 0.1919], ["In", "2g", 0, 0, 0.3972]], "relaxed_in": "r²SCAN", "starting_structure": "a calculated one from the Alexandria database"}, "ground_state": {"method": "r²SCAN", "program": "dft", "energy_above_hull_meV_per_atom": 18}, "notes_on_the_results": {"notes": ["By their coarse meshes of k-points, the list's energies can be several meV off.", "The polarisation is averaged over about 0.1 eV, and is negative since it favours the minority spin.", "This is the lowest state found from eight collinear starts. The list's distances and energies, per Mn, are from rougher runs with fewer k-points, on the structure relaxed from parallel spins. With the full k-points, and relaxed only where that promised a gain, the best other state (spins opposed in none of the pairs at 3.26 Å, none at 4.61 Å and all at 15.99 Å) lies 10.4 meV per Mn higher. The list leaves out further states, from +12.2 up."]}}